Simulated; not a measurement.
{"formula": "RbUTiTe5", "space_group": "Pmma", "property": "magnetic ground state among collinear orders", "method": {"name": "r²SCAN+rVV10", "program": "dft", "known_error": "On compounds of Ce, Yb and the actinides in our tests, it told rightly whether a magnet has a net moment or is an antiferromagnet in 29 of 41, and gave moments to 30 of 43 that have no magnetic order. Its competing phases and elements may have used any of our builds. Put on one zero, their energies agreed within 0.13 meV per atom in nine of ten, but about one magnetic run in fifty ended in another state."}, "notes": ["The moments are spins alone, and a site's is that within a sphere whose radius is about 0.4 of its atom's shortest bond.", "A label such as Te1 counts that element's sites, in the structure's order.", "The values with spin–orbit coupling rest on a further run, with no atom moved and the spins started along c. All the others leave it out. A small change in an actinide's spin doesn't show that the coupling matters little.", "A partly filled 5f shell has several states in r²SCAN, and a calculation can end in one that is up to 0.1 eV per atom above the lowest, with another gap and another ranking of the magnetic orders. In our tests, r²SCAN's volumes for metals with moments on uranium ran from 4% too small to 7% too large.", "The moments on uranium are the spins alone, without the orbital moment, which opposes the spin and is usually as large or larger. The real moments on uranium, and their order, may be quite different, and in many such metals they vanish.", "DFT can miss strong correlation in the 5f bands of uranium, so the real states at the Fermi level may be quite different.", "r²SCAN+rVV10 can give a metal moments that are too large, or that the real one lacks, and can choose the wrong order."], "caution": "Some of these results are doubtful; see the notes after them.", "values": {"magnetic_order": "antiferromagnetic", "kind_of_order_is_decided_in_this_method": false, "net_moment_μB_per_formula_unit": 0.0, "site_moments_μB": {"U": [2.26, -2.26], "Ti": [0.27, -0.27], "Te1": [0.07, -0.07], "Te2": [0.07, -0.07], "Te3": [0.08, -0.08]}, "with_spin_orbit": {"sizes_of_spin_moments_μB": {"U": 2.05, "Ti": 0.31}}, "without_it_on_the_same_k_points": {"sizes_of_spin_moments_μB": {"U": 2.24, "Ti": 0.29}}, "list_of_orders": [{"order": "the ground state's order (spins opposed in none of the U–U pairs at 4.73 Å, none at 6.09 Å, none at 7.47 Å and all at 8.26 Å)", "energy_meV_per_magnetic_atom": -1.0}, {"order": "spins opposed in none of the U–U pairs at 4.73 Å, none at 6.09 Å, none at 7.47 Å and half at 8.26 Å", "energy_meV_per_magnetic_atom": -0.5}, {"order": "parallel spins", "energy_meV_per_magnetic_atom": 0}, {"order": "spins opposed in half of the U–U pairs at 4.73 Å, all at 6.09 Å, half at 7.47 Å and all at 8.26 Å", "energy_meV_per_magnetic_atom": 52}]}, "structure": {"cell": {"a": 6.129, "b": 8.249, "c": 10.36}, "sites": [["Rb", "2e", 0.25, 0, 0.2176], ["U", "2f", 0.25, 0.5, 0.6694], ["Ti", "2b", 0, 0.5, 0], ["Te", "2f", 0.25, 0.5, 0.2233], ["Te", "4h", 0, 0.2428, 0.5], ["Te", "4k", 0.25, 0.2518, 0.8919]], "relaxed_in": "r²SCAN+rVV10", "starting_structure": "a calculated one, made by putting other elements into a structure from the Materials Project or the Crystallography Open Database and relaxing it with the learned potential PET-OMat"}, "ground_state": {"method": "r²SCAN+rVV10", "program": "dft", "energy_above_hull_meV_per_atom": 0}, "notes_on_the_results": {"notes": ["By their coarse meshes of k-points, the list's energies can be several meV off.", "The magnetic order is undecided, since the lowest states are too close to rank with confidence. One of them has a net moment of 2.3 μB per formula unit, and the values are for another. Spins are parallel out to 7.50 Å, and opposed in all of the U–U pairs at 8.25 Å and in all at 9.47 Å. The spins form alternating (010) layers, 8.2 Å apart. The pairs that Te bridges at over 140° are Ti–Te–U at 5.73 Å (143°), all parallel; and U–Te–U at 6.13 Å (140°), all parallel.", "This is the lowest state found from 12 collinear starts. The list's distances and energies, per U, are from rougher runs with fewer k-points, on the structure relaxed from parallel spins. With the two compared states relaxed and with the full k-points, this state lies 1.1 meV per U below parallel spins. The list leaves out further states, from +52 up."]}}